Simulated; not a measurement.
{"formula": "NOF", "space_group": "P2_12_12_1", "property": "orbital make-up of the electronic states", "method": {"name": "r²SCAN+rVV10, with Löwdin's projections of the states", "program": "our DFT code", "known_error": "In our tests on 61 crystals, our DFT code and VASP agreed within 0.05 eV on a centre and 1 point on a share nine times in ten, but another choice of orbitals often changes a share by 10 to 60% of itself, and typically moves a centre by 0.1 eV, or by 0.3 for an early metal's d and 0.7 for a metal's p."}, "notes": ["Our DFT code projects the states on free atoms' orbitals, made orthogonal by Löwdin's method, and our own script averages over energy, so counts and shares are approximate.", "A shell's centre is the mean energy of the middle 80% of its filled states, over all its element's atoms, and its marks are the means around their 10% and 90% points. Its count includes its share of the bonds, so a formally empty shell has one too.", "What a shell has below the lowest energy that is counted, as in the 2s bands of N, O and F, is left out, so its count can be short.", "Energies are from the valence-band top, and states are counted down to −12 eV. A shell may have gaps between its marks, so its centre is a mean and needn't be a level. Weight in a distant band can pull a mark far out, and the centre too.", "The shares of the highest filled and the lowest empty state are means over any states that are degenerate with them. Those within 0.3 eV can differ, since a flatter band nearby can outweigh that state.", "The rest of the states lies in shells that aren't named, such as most elements' outer s, or in no orbital, as between the atoms.", "The remaining notes are on the crystal's structure and ground state.", "In a crystal of molecules, the gap in r²SCAN+rVV10 was typically 35 to 45% narrower than by G₀W₀ in our tests."], "structure": {"cell": {"a": 3.836, "b": 4.151, "c": 10.08}, "sites": [["N", "4a", 0.1823, -0.0133, 0.0904], ["O", "4a", 0.0866, 0.0499, 0.6543], ["F", "4a", 0.0078, 0.3507, 0.1233]], "relaxed_in": "r²SCAN+rVV10", "starting_structure": "a calculated one from the Materials Project"}, "values": {"filled_shells": {"N 2p": {"electrons_per_atom": 2.5, "centre_eV": -6.31, "lower_mark_eV": -7.3, "upper_mark_eV": -2.9}, "O 2p": {"electrons_per_atom": 3.9, "centre_eV": -6.29, "lower_mark_eV": -9.9, "upper_mark_eV": -1.0}, "F 2p": {"electrons_per_atom": 5.5, "centre_eV": -0.91, "lower_mark_eV": -4.0, "upper_mark_eV": -0.2}}, "shares_within_0.3_eV_of_the_valence_band_top_percent": {"F 2p": 60, "O 2p": 20, "N 2p": 11, "the rest": 10}, "shares_within_0.3_eV_of_the_conduction_band_bottom_percent": {"N 2p": 57, "O 2p": 36, "F 2p": 6, "the rest": 1}, "shares_of_the_highest_filled_state_percent": {"F 2p": 57, "O 2p": 21, "N 2p": 12, "the rest": 11}, "shares_of_the_lowest_empty_state_percent": {"N 2p": 58, "O 2p": 37, "F 2p": 4, "the rest": 1}}, "ground_state": {"method": "r²SCAN+rVV10", "program": "our DFT code", "energy_above_hull_meV_per_atom": 0, "magnetic_order": "none"}, "run_times": {"this_property": ["Our DFT code, r²SCAN+rVV10 single point with density of states (12 atoms, 126 k-points, 1,260-point k-mesh for the density of states): 22 s on 16 vCPUs (AMD EPYC)."]}}